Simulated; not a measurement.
{"material": "amorphous SiO₂/largely crystalline HfO₂ with an oxide layer of 75% Mo and 25% Ta", "family": "dipole layers between amorphous silica and largely crystalline hafnia", "design": {"dopant": "Ta", "codopant": "Mo", "share": 75}, "added_cations_1e14_per_cm2": {"Mo": 5.44, "Ta": 1.81}, "method": "Learned potentials made this structure. NEP89 quenched the two films, and PET-MAD relaxed them, and then, with every mass set to 25 u, melted the middle of the stack at 5000 K, held it at 3200 K for 4.5 ps, cooled it to 1400 K in 9 ps and then to 100 K, and relaxed it. r²SCAN at 500 eV (PAW, Γ point, dipole correction) then relaxed it for up to 12 steps, towards 0.12 eV/Å. Atoms tagged 0 stayed where the potentials put them, and those tagged 2 moved as one body. The undoped stacks' and crystalline oxides' values were calculated beforehand in the DFT code, with the same PAW files. A threshold shift is the vacuum step of a blank, which is the same stack with a layer of HfO₂, less this stack's.", "check_against_measurements": "This method missed its check: for six elements, differences between mean shifts were 0.32 V off, where 0.25 was allowed and predicting no change gives 0.44. That supports a large change's direction, and not its size. The other quantities are unchecked. No measured shift was compared for Mo.", "limits": "There is no silicon channel, gate metal or fixed charge, and the layer was put at the interface by hand. The potentials have no explicit long-range electrostatics. PET-MAD's energies favour large dipoles more than r²SCAN's do, so it probably exaggerates differences between layers. The slab's free faces can set its gap. The melt's height is fixed by an assumed volume for each oxide, which the added thickness mostly repeats.", "note": "This is one small glass. Its step scatters from glass to glass by 0.6 to 1.2 V, depending on the layer, so only the mean of many is a prediction. A state's shares are as the DFT code divides it among the atoms, and another division would give other shares.", "zero_of_the_shifts": "The blank only adds HfO₂ to HfO₂, which should shift nothing, yet its vacuum step lies 0.26 ± 0.05 V from that of the stack with no layer, for an unknown cause. So the zero of these shifts is unsure by about that much, and those from the blank were mostly more negative than the measured ones.", "threshold_shift_of_all_cells_V": {"mean": -0.42, "standard_error": 0.08, "cells": 127, "mean_from_the_stack_with_no_layer": -0.156}, "r2SCAN": {"vacuum_step_hafnia_less_silica_eV": -2.685, "slab_gap_eV": 0.738, "highest_filled_state_shares": {"Si": 0.04, "O": 0.96, "Hf": 0.0, "Mo": 0.0, "Ta": 0.0}, "lowest_empty_state_shares": {"Si": 0.0, "O": 0.36, "Hf": 0.03, "Mo": 0.6, "Ta": 0.0}, "threshold_shift_V": 0.819, "largest_force_left_eV_per_angstrom": 0.131, "dopants": {"Mo": {"effective_coordination_number": 4.32, "oxygen_bond_angstrom": 1.81, "share_of_its_oxygens_on_Si": 0.16, "share_of_its_oxygens_on_Hf": 0.44}, "Ta": {"effective_coordination_number": 5.38, "oxygen_bond_angstrom": 1.956, "share_of_its_oxygens_on_Si": 0.0, "share_of_its_oxygens_on_Hf": 0.73}}, "Si_O_Si_bridges": 43, "oxygens_on_one_Si": 10, "O_O_bonds": 0}, "structure_from_the_learned_potentials": {"cell_angstrom": [10.5, 10.5, 31.0], "elements": "Si O O O O Si O Si O O O O O O O O Si O O O O Si Si O Si Si Si Si O O O O O O O O O Si O O O Si Si O O O Si O Si Si Si Si O O Si O O O O O O O Si Si O O Si Si O Si O O O O O O O Hf O O O O O O Hf Hf Hf Hf Hf Hf Hf O O Hf Hf Hf Hf Hf Hf Hf Hf Hf Hf O O O O O Hf O O O Hf O O Hf O O O O O O O O O O O O O Hf O O Hf O O O O O Hf O O O O O O O Mo O O O O Mo Mo O Mo O O O O O O O Ta O O Ta O O O O O O Mo O Mo", "tags": "0000011001100101111111111000100010000001101111100111010010010100111111102211121211121211122221211111122122122111212211122212221222112222111221121111111111111111111111111111111", "positions_angstrom": [[9.438, 1.567, 7.585], [3.667, 6.087, 7.744], [10.252, 8.343, 5.964], [7.912, 2.169, 7.737], [0.241, 3.894, 8.866], [0.991, 8.136, 12.081], [1.877, 1.538, 13.883], [0.986, 3.529, 7.492], [6.335, 0.138, 7.499], [6.686, 5.67, 11.818], [4.211, 10.261, 10.69], [3.45, 8.221, 9.267], [4.907, 9.695, 5.607], [10.072, 0.691, 14.428], [9.073, 8.654, 8.463], [1.417, 4.2, 13.266], [0.364, 5.281, 12.654], [6.686, 0.08, 11.239], [0.476, 5.164, 11.052], [3.831, 1.965, 16.976], [5.861, 8.59, 14.65], [6.329, 6.946, 10.949], [8.562, 0.257, 14.904], [0.788, 6.819, 13.015], [9.905, 4.823, 9.875], [6.342, 1.71, 7.854], [2.511, 9.424, 8.677], [1.383, 8.343, 6.168], [0.846, 9.502, 12.976], [2.467, 2.821, 7.615], [5.47, 8.047, 7.547], [5.261, 2.635, 7.038], [8.231, 2.048, 12.169], [9.355, 0.16, 6.804], [1.267, 4.969, 6.818], [10.402, 2.577, 6.729], [9.43, 6.233, 9.204], [3.481, 10.419, 6.019], [10.253, 1.352, 8.978], [1.509, 10.181, 9.767], [5.479, 6.495, 9.613], [2.72, 5.62, 6.498], [5.174, 2.499, 13.345], [9.246, 10.391, 10.919], [5.741, 1.708, 9.377], [5.264, 7.98, 11.663], [2.274, 3.105, 14.04], [7.583, 8.795, 6.219], [6.082, 9.27, 6.684], [5.399, 0.906, 10.739], [3.975, 8.94, 11.664], [9.162, 7.711, 9.802], [2.229, 6.995, 5.734], [2.547, 8.178, 11.598], [9.071, 9.065, 6.875], [2.196, 9.582, 5.449], [4.78, 4.036, 19.54], [1.453, 8.596, 7.773], [3.56, 4.339, 5.831], [7.706, 7.748, 10.535], [3.37, 10.364, 7.659], [10.412, 8.047, 10.842], [4.518, 7.212, 8.556], [3.714, 2.834, 6.518], [7.973, 10.252, 13.46], [8.615, 4.082, 10.436], [0.696, 0.602, 13.23], [8.082, 0.481, 11.956], [0.225, 5.106, 17.369], [0.162, 0.516, 10.314], [4.96, 2.041, 11.803], [3.457, 1.497, 5.588], [0.325, 9.87, 23.525], [3.829, 2.096, 23.733], [5.31, 0.076, 18.926], [0.267, 3.353, 19.962], [5.659, 0.776, 21.653], [7.328, 0.624, 25.114], [5.526, 3.467, 21.878], [7.324, 9.869, 23.526], [2.433, 0.166, 18.636], [5.527, 5.994, 21.577], [2.138, 3.605, 21.783], [5.576, 7.03, 25.544], [7.268, 4.908, 21.492], [3.827, 0.622, 25.112], [7.04, 9.576, 17.848], [7.355, 10.115, 21.402], [9.051, 2.22, 20.25], [2.076, 8.461, 24.009], [9.076, 3.214, 24.029], [9.074, 4.588, 25.498], [2.077, 1.774, 25.549], [5.421, 7.484, 20.071], [5.576, 8.46, 24.009], [0.233, 10.12, 21.434], [1.748, 1.882, 19.658], [5.785, 2.161, 20.127], [7.84, 4.068, 12.284], [3.847, 4.79, 21.367], [3.795, 10.392, 21.389], [7.325, 5.88, 25.124], [3.825, 5.881, 25.123], [5.724, 8.716, 21.705], [9.075, 7.029, 25.544], [5.574, 9.835, 25.476], [7.591, 4.482, 16.273], [2.074, 4.588, 25.498], [5.577, 3.212, 24.03], [8.999, 8.627, 21.879], [10.409, 6.112, 19.811], [1.924, 0.754, 21.472], [0.326, 5.88, 25.122], [1.747, 7.489, 18.334], [3.824, 4.62, 23.544], [0.327, 0.624, 25.112], [8.334, 9.817, 16.226], [7.423, 6.496, 20.03], [9.073, 6.104, 21.772], [0.325, 4.622, 23.542], [5.576, 4.588, 25.498], [7.326, 4.622, 23.543], [2.082, 8.776, 21.887], [0.326, 2.099, 23.734], [9.079, 9.833, 25.477], [2.075, 7.03, 25.542], [3.706, 6.348, 19.877], [3.826, 7.344, 23.727], [0.325, 7.343, 23.726], [9.076, 8.459, 24.009], [0.29, 7.547, 15.964], [7.39, 3.518, 20.093], [2.078, 3.212, 24.029], [9.077, 1.772, 25.551], [7.326, 7.343, 23.726], [7.328, 2.098, 23.735], [1.968, 6.121, 21.525], [3.775, 1.73, 20.208], [0.36, 4.736, 21.418], [5.579, 1.773, 25.551], [2.077, 9.835, 25.477], [9.12, 3.536, 21.914], [9.018, 0.77, 21.802], [3.821, 9.869, 23.524], [5.309, 1.102, 14.236], [0.0, 0.8, 19.797], [7.606, 2.894, 16.804], [2.066, 3.528, 15.647], [9.179, 7.58, 18.209], [2.459, 3.666, 18.47], [9.385, 4.912, 13.172], [4.139, 3.656, 17.829], [4.812, 9.885, 14.751], [3.833, 3.27, 13.808], [0.596, 3.393, 16.705], [0.297, 8.485, 20.201], [5.985, 7.993, 18.209], [8.865, 2.707, 18.037], [3.409, 9.667, 15.992], [9.868, 3.163, 15.579], [4.339, 4.958, 16.807], [0.84, 1.924, 17.604], [2.161, 7.592, 20.301], [5.713, 10.382, 16.522], [6.049, 2.713, 17.813], [3.947, 0.194, 17.572], [7.777, 1.659, 15.454], [3.893, 9.616, 13.185], [7.908, 8.963, 19.77], [0.642, 1.259, 11.709], [6.392, 3.466, 13.574], [7.466, 0.96, 19.731], [0.219, 6.943, 17.512], [3.708, 8.78, 20.068], [9.072, 7.36, 20.338]]}, "structure_after_r2SCAN": {"cell_angstrom": [10.5, 10.5, 31.0], "elements": "Si O O O O Si O Si O O O O O O O O Si O O O O Si Si O Si Si Si Si O O O O O O O O O Si O O O Si Si O O O Si O Si Si Si Si O O Si O O O O O O O Si Si O O Si Si O Si O O O O O O O Hf O O O O O O Hf Hf Hf Hf Hf Hf Hf O O Hf Hf Hf Hf Hf Hf Hf Hf Hf Hf O O O O O Hf O O O Hf O O Hf O O O O O O O O O O O O O Hf O O Hf O O O O O Hf O O O O O O O Mo O O O O Mo Mo O Mo O O O O O O O Ta O O Ta O O O O O O Mo O Mo", "tags": "0000011001100101111111111000100010000001101111100111010010010100111111102211121211121211122221211111122122122111212211122212221222112222111221121111111111111111111111111111111", "positions_angstrom": [[9.438, 1.567, 7.585], [3.667, 6.087, 7.744], [10.252, 8.343, 5.964], [7.912, 2.169, 7.737], [0.241, 3.894, 8.866], [1.071, 8.18, 12.023], [2.099, 1.638, 13.764], [0.986, 3.529, 7.492], [6.335, 0.138, 7.499], [6.756, 5.671, 11.82], [4.302, 10.282, 10.776], [3.45, 8.221, 9.267], [4.907, 9.695, 5.607], [10.312, 0.804, 14.31], [9.073, 8.654, 8.463], [1.587, 4.281, 13.146], [0.472, 5.337, 12.6], [6.804, 0.101, 11.226], [0.537, 5.224, 11.002], [4.261, 2.298, 16.921], [6.066, 8.696, 14.701], [6.386, 6.944, 10.943], [8.824, 0.391, 14.785], [0.851, 6.881, 12.983], [9.94, 4.844, 9.862], [6.342, 1.71, 7.854], [2.511, 9.424, 8.677], [1.383, 8.343, 6.168], [0.997, 9.595, 12.857], [2.467, 2.821, 7.615], [5.47, 8.047, 7.547], [5.261, 2.635, 7.038], [8.333, 2.086, 12.166], [9.355, 0.16, 6.804], [1.267, 4.969, 6.818], [10.402, 2.577, 6.729], [9.43, 6.233, 9.204], [3.481, 10.419, 6.019], [10.253, 1.352, 8.978], [1.56, 10.191, 9.782], [5.496, 6.523, 9.629], [2.72, 5.62, 6.498], [5.355, 2.558, 13.324], [9.373, 10.412, 10.952], [5.765, 1.706, 9.377], [5.353, 7.98, 11.705], [2.469, 3.214, 13.918], [7.583, 8.795, 6.219], [6.082, 9.27, 6.684], [5.501, 0.916, 10.749], [4.066, 8.93, 11.688], [9.199, 7.718, 9.79], [2.229, 6.995, 5.734], [2.646, 8.167, 11.6], [9.071, 9.065, 6.875], [2.196, 9.582, 5.449], [5.514, 4.481, 19.249], [1.453, 8.596, 7.773], [3.56, 4.339, 5.831], [7.76, 7.757, 10.555], [3.37, 10.364, 7.659], [10.476, 8.064, 10.804], [4.518, 7.212, 8.556], [3.714, 2.834, 6.518], [8.144, 10.309, 13.437], [8.67, 4.091, 10.445], [0.909, 0.703, 13.108], [8.197, 0.525, 11.929], [0.657, 5.379, 17.095], [0.239, 0.56, 10.291], [5.146, 2.098, 11.794], [3.457, 1.497, 5.588], [0.919, 10.241, 23.271], [4.424, 2.467, 23.479], [5.752, 0.457, 18.923], [0.778, 3.784, 19.704], [6.246, 1.137, 21.399], [7.922, 0.994, 24.859], [6.149, 3.819, 21.629], [7.918, 10.24, 23.272], [3.122, 0.48, 18.937], [6.11, 6.3, 21.397], [2.682, 3.946, 21.468], [6.17, 7.401, 25.29], [7.872, 5.257, 21.244], [4.422, 0.993, 24.858], [7.494, 9.964, 17.76], [7.931, 10.466, 21.17], [9.632, 2.559, 20.008], [2.67, 8.832, 23.755], [9.671, 3.585, 23.775], [9.669, 4.959, 25.244], [2.672, 2.144, 25.295], [5.995, 7.746, 19.9], [6.171, 8.831, 23.755], [0.874, 10.493, 21.197], [2.344, 2.411, 19.636], [6.397, 2.52, 19.863], [7.956, 4.113, 12.288], [4.469, 5.061, 21.096], [4.359, 10.793, 20.955], [7.92, 6.251, 24.869], [4.42, 6.252, 24.869], [6.378, 9.03, 21.461], [9.67, 7.4, 25.29], [6.169, 10.206, 25.222], [8.052, 4.704, 15.899], [2.668, 4.959, 25.244], [6.172, 3.583, 23.776], [9.617, 8.994, 21.64], [11.047, 6.494, 19.596], [2.542, 1.195, 21.378], [0.92, 6.25, 24.868], [2.345, 7.744, 18.108], [4.419, 4.991, 23.29], [0.921, 0.994, 24.858], [8.695, 10.005, 16.145], [8.029, 6.825, 19.818], [9.679, 6.475, 21.556], [0.92, 4.992, 23.288], [6.17, 4.959, 25.243], [7.921, 4.993, 23.289], [2.652, 9.176, 21.606], [0.921, 2.47, 23.479], [9.673, 10.204, 25.223], [2.669, 7.4, 25.288], [4.263, 6.603, 19.681], [4.421, 7.715, 23.473], [0.92, 7.714, 23.471], [9.671, 8.83, 23.755], [0.871, 7.864, 15.788], [7.992, 3.846, 19.858], [2.672, 3.583, 23.775], [9.672, 2.143, 25.297], [7.92, 7.714, 23.472], [7.923, 2.469, 23.48], [2.525, 6.496, 21.364], [4.38, 2.336, 20.041], [0.908, 5.143, 21.178], [6.174, 2.144, 25.297], [2.672, 10.206, 25.223], [9.7, 3.899, 21.672], [9.585, 1.125, 21.549], [4.416, 10.24, 23.27], [5.46, 1.13, 14.176], [0.648, 1.225, 19.636], [8.154, 3.173, 16.555], [2.318, 3.716, 15.512], [9.776, 7.877, 18.016], [3.039, 4.171, 18.375], [9.524, 4.923, 13.165], [4.666, 4.025, 17.658], [4.965, 9.945, 14.725], [4.028, 3.379, 13.718], [0.917, 3.575, 16.644], [0.878, 8.863, 19.947], [6.536, 8.336, 18.081], [9.471, 3.092, 17.82], [3.668, 9.916, 16.101], [10.257, 3.168, 15.464], [4.843, 5.222, 16.513], [1.53, 2.213, 17.557], [2.725, 7.886, 20.079], [6.016, 10.612, 16.5], [6.626, 2.997, 17.575], [4.378, 0.536, 17.521], [8.088, 1.809, 15.341], [3.986, 9.569, 13.248], [8.534, 9.291, 19.553], [0.774, 1.376, 11.619], [6.578, 3.488, 13.655], [8.054, 1.256, 19.414], [0.792, 7.213, 17.32], [4.317, 8.989, 19.87], [9.667, 7.741, 20.119]]}, "run_times": ["melt and quench of 2 cells with the learned potential PET-MAD, 64 runs (175 atoms): 2,414 to 6,155 s each on 4 vCPUs (AMD EPYC, Intel Xeon).", "r²SCAN relaxation, 128 runs (175 atoms): 132 to 1,248 s each on 16 vCPUs (AMD EPYC, Intel Xeon).", "HSE06 single point, 4 runs (175 atoms): 655 to 1,782 s each on 16 vCPUs (AMD EPYC, Intel Xeon)."]}